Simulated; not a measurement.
{"formula": "Al(SH)S", "space_group": "Cmc2_1", "property": "spin–orbit splittings at the band edges", "method": {"name": "r²SCAN with spin–orbit coupling", "program": "dft", "known_error": "In our tests on 11 semiconductors with no atom heavier than tellurium, r²SCAN's split-off energies were typically 5% under the measured ones (in Carrier and Wei, arXiv:cond-mat/0403409), while its gaps are usually too narrow, and its spin splittings have had only one test against measurement (Sakano et al., arXiv:1205.3005)."}, "notes": ["The bands, and so the gap, were made self-consistent with spin–orbit coupling, with no atom moved.", "Coordinates of k are in the reciprocal axes of the conventional cell.", "The remaining notes are on the crystal's structure and ground state.", "The gap in r²SCAN+rVV10 is typically 20 to 30% too narrow, by our tests."], "structure": {"cell": {"a": 3.456, "b": 16.533, "c": 4.846}, "sites": [["Al", "4a", 0, 0.1908, 0], ["H", "4a", 0, 0.4347, 0.2621], ["S", "4a", 0, 0.2069, 0.502], ["S", "4a", 0, 0.4093, 0.5264]], "relaxed_in": "r²SCAN+rVV10", "starting_structure": "a calculated one, made by putting other elements into a structure from the Materials Project or the Crystallography Open Database and relaxing it with the learned potential PET-OMat"}, "values": {"r²SCAN_gap_without_the_coupling_eV": 2.32, "r²SCAN_gap_with_the_coupling_eV": 2.32, "valence_top_at": "zone-boundary point k = (0, 1, 0)", "conduction_bottom_at": "Γ", "valence_spin_splitting_meV": 0, "valence_spin_splitting_coefficient_α_eV_Å": "under 0.05", "conduction_spin_splitting_meV": 0, "conduction_spin_splitting_coefficient_α_eV_Å": "under 0.05"}, "ground_state": {"method": "r²SCAN+rVV10", "program": "dft", "energy_above_hull_meV_per_atom": 15, "magnetic_order": "none"}, "notes_on_the_results": {"notes": ["Without the coupling, neither edge is a threefold level that lies clear of the other bands, so no split-off energy is given.", "Spins at the valence edge: the band's two branches lie within 1 meV of each other. Near the zone-boundary point k = (0, 1, 0) they have no splitting that is linear in k, or one with a coefficient under 0.05 eV Å. The fit gives about 0.009, which is too small to be resolved here.", "Spins at the conduction edge: the band's two branches lie within 1 meV of each other. Near Γ they have no splitting that is linear in k, or one with a coefficient under 0.05 eV Å."]}, "run_times": {"this_property": ["r²SCAN single point, 2 runs (8 atoms): 5 s (60 k-points) and 9 s (336 k-points) on 4 vCPUs (AMD EPYC).", "r²SCAN single point with band energies, 2 runs (8 atoms, 60 k-points): 5 s (bands at 8 k-points) and 7 s (bands at 96 k-points) on 4 vCPUs (AMD EPYC).", "r²SCAN+SOC single point with band energies (8 atoms, 60 k-points, with a search for the band edges over many further k-points): 12 s on 16 vCPUs (AMD EPYC).", "Together these used 4.9 vCPU-minutes."]}}